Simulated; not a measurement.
{"formula": "Pb3GeO5", "space_group": "P2_1", "property": "self-trapping of a carrier as a small polaron", "of": {"carrier": "electron"}, "method": {"name": "r²SCAN supercell at one k-point, searched from several distortions in PBEsol, with the carrier's self-interaction avoided by taking its energy from an orbital of the distorted, neutral cell and its forces from a run with a twentieth of it", "program": "VASP 6.6.1, with our DFT code for the permittivities", "known_error": "In 34 cases in oxides and halides, of which only three were free holes, it agreed with measurement on whether a carrier traps itself."}, "notes": ["A starting distortion around a single atom was calculated for Pb, and for no other element.", "Only a few of the crystal's bonds and sites were distorted, so a trap elsewhere isn't ruled out.", "The values leave out spin–orbit coupling.", "The remaining notes are on the crystal's structure and ground state.", "The gap in r²SCAN is typically 20 to 30% too narrow, by our tests.", "With spin–orbit coupling a gap in r²SCAN is usually too narrow, so it needn't be nearer the real one than the gap without."], "caution": "The crystal's structure or ground state is in some doubt; see the notes after the results.", "structure": {"cell": {"a": 5.314, "b": 10.552, "c": 5.543, "beta": 93.17}, "sites": [["Pb", "2a", 0.0058, 0, 0.019], ["Pb", "2a", 0.0146, 0.7332, 0.4953], ["Pb", "2a", 0.476, 0.2487, 0.0526], ["Ge", "2a", 0.4758, 0.0082, 0.5536], ["O", "2a", 0.1248, 0.6936, 0.8933], ["O", "2a", 0.2, 0.5434, 0.4029], ["O", "2a", 0.3332, 0.0691, 0.8109], ["O", "2a", 0.3296, 0.0904, 0.3058], ["O", "2a", 0.4265, 0.8446, 0.5323]], "relaxed_in": "r²SCAN", "starting_structure": "a measured one from the Crystallography Open Database"}, "values": {"trapping_energy_eV": 0.0}, "ground_state": {"method": "r²SCAN", "program": "our DFT code", "energy_above_hull_meV_per_atom": 0, "magnetic_order": "none"}, "notes_on_the_results": {"notes": ["The supercell has 72 atoms, and its images lie 11.1 Å apart. In that cell, at one mean-value k-point, away from Γ, VASP relaxed five starting distortions with PBEsol, in which none bound the electron, and then the likeliest of them with r²SCAN. In r²SCAN, at that k-point, the undistorted cell's lowest empty orbital is 63% on Pb and 32% on O, counting only what lies within spheres about the atoms, which would miss much of it if it is s-like.", "No self-trapped electron was found. From the likeliest starting structure it spread too far to count as localised in both functionals, even when the forces that it exerts on the atoms were artificially increased. So the trapping energy is given as 0. A large polaron, wider than the cell, isn't ruled out.", "The remaining notes are on the crystal's structure and ground state.", "Learned potentials relaxed some other structures of this formula and put them higher, and DFT didn't calculate them, so one may still be lower."]}, "run_times": {"this_property": ["Our DFT code, r²SCAN single point (18 atoms, 36 k-points): 20 s on 4 vCPUs (Intel Xeon 6975P-C).", "Our DFT code, r²SCAN DFPT Γ-point phonons, permittivity and Born charges with their ground state (18 atoms, 48 k-points, further k-points of its own for the field's response): 83 s on 16 vCPUs (AMD EPYC)."]}}